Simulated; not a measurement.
{"formula": "GeNb2O6", "space_group": "Cc", "property": "point defect", "of": {"defect": "Er on Ge's site"}, "method": {"name": "HSE06 supercell at one k-point, with the atoms held where r²SCAN left them after a search in PBEsol, and corrected for its size, with the 4f electrons of Er held in the core, as many as Er³⁺ has", "program": "VASP 6.6.1, with our DFT code for the band gap and the permittivities, and pydefect 0.10.1 for the correction", "known_error": "This sort of defect wasn't checked systematically, but donors' levels deeper than 0.1 eV were 0.3 eV from measured ones on average, and anion vacancies' 0.5 eV; any level at which the 4f shell of Er gains or loses an electron is missing, and so is any charge that needs one."}, "notes": ["Charges from +1 to −1 were calculated, in a supercell of 72 atoms whose images lie 10.4 Å apart. There, at one mean-value k-point, away from Γ, VASP relaxed eight defect structures with PBEsol, and then, with r²SCAN, the best at each charge that the defect held. A relaxation stops, often at its first step in the second functional, once it is predicted to gain under 4 meV more in the first or 8 meV in the second, and that gain is counted. One that runs out of steps may have up to 50 meV left. The size correction (after Kumagai and Oba) uses a static permittivity of 20 to 47 by axis.", "Only the nearest neighbours are listed, so longer bonds may be left out.", "In such a compound of Nb, HSE06's gap may be too wide as well as too narrow, and the levels' depths err with it.", "The remaining notes are on the crystal's structure and ground state.", "The gap in r²SCAN is typically 20 to 30% too narrow, by our tests."], "caution": "Some of these results are doubtful; see the notes after them.", "values": {"host_band_gap_eV": 2.69, "stable_charges": null, "transition_levels": [{"charges": "+1/0", "above_valence_band_eV": null, "below_conduction_band_eV": null}]}, "structure": {"cell": {"a": 16.862, "b": 4.876, "c": 5.574, "beta": 89.99}, "sites": [["Ge", "4a", 0, 0.1895, 0], ["Nb", "4a", 0.1627, 0.2457, 0.3805], ["Nb", "4a", 0.3255, 0.2567, 0.0232], ["O", "4a", 0.0599, 0.077, 0.2946], ["O", "4a", 0.1321, 0.4588, 0.6309], ["O", "4a", 0.2083, 0.0612, 0.0457], ["O", "4a", 0.2713, 0.4371, 0.3423], ["O", "4a", 0.3483, 0.0415, 0.7598], ["O", "4a", 0.4213, 0.4253, 0.0756]], "relaxed_in": "r²SCAN", "starting_structure": "a guess, made by putting other elements into another crystal's structure, and relaxing or resizing it with learned potentials"}, "ground_state": {"method": "r²SCAN", "program": "our DFT code", "energy_above_hull_meV_per_atom": 17, "magnetic_order": "none"}, "notes_on_the_results": {"notes": ["VASP then ran HSE06 on two of the defect's structures and on the perfect cell, with the atoms held. Those are the states that were stable in r²SCAN or might become so, and the hybrid hasn't tested any other charge. The valence-band top is the perfect cell's highest level, moved by r²SCAN's step from its k-point to the true top, and the gap of 2.7 eV is HSE06's by our DFT code.", "The study in r²SCAN has these doubts. An electron traps itself beside it by 0.28 eV, and in the perfect crystal by 0.19 eV, so the defect hardly binds it, and the energy and levels at a charge of 0 aren't counted. The hybrid ran only on its structures, so a level beside a charge of 0 isn't settled here either.", "As the Fermi level rises through the gap, the defect's charge seems to go from +1 to 0. (+1/0) isn't settled, and came out 2.42 eV above the valence-band top and 0.27 eV below the conduction-band bottom. No negative state was found to be stable in the gap (but no starting structure put a second electron into the first one's distortion).", "Counting from the valence-band top, the study from r²SCAN's energies, in the same gap, has (+1/0) at 2.41 eV. That study's energy at a charge of 0 isn't plain r²SCAN's, whose self-interaction tends to spread a carrier. The trapped electron's energy is taken from its orbital, as calculated in the same structure without that carrier. Not all of that study's levels are settled.", "At a charge of +1, it has 5 O at 2.14 to 2.49 Å, where Ge had 3 O at 1.90 to 2.00 Å, and lies 0.3 Å off the site. At a charge of 0, with one unpaired electron and 71% of the atoms' spin on one Nb, it has 5 O at 2.13 to 2.43 Å, where Ge had 3 O at 1.90 to 2.00 Å, and lies 0.3 Å off the site.", "The 4f electrons of Er are held in the core, so any band edge, level or trapping that they would bring is left out. At a charge of −1 the extra electrons spread widely from each of the search's usual starting structures that settled in PBEsol, whose conduction band lies too low. So three distorted starting structures were relaxed again at a k-point where that band lies 0.09 eV higher. None gave a settled structure with those electrons localised in the gap. A DX centre isn't ruled out."]}, "run_times": {"this_property": ["Our DFT code, r²SCAN single point (18 atoms, 36 k-points): 14 s on 4 vCPUs (Intel Xeon).", "Our DFT code, HSE06 single point with band energies (18 atoms, 36 k-points, bands at 2 k-points): 46 s on 16 vCPUs (AMD EPYC).", "Our DFT code, r²SCAN single point with band energies (18 atoms, 100 k-points, bands at 4 k-points): 39 s on 4 vCPUs (Intel Xeon).", "Our DFT code, r²SCAN DFPT Γ-point phonons, permittivity and Born charges with their ground state (18 atoms, 72 k-points, further k-points of its own for the field's response): 89 s on 16 vCPUs (AMD EPYC).", "pydefect, finite-size charge corrections, 15 runs: 1 to 3 s each on 4 vCPUs (AMD EPYC), summing to 28 s.", "Its runs, timed or not, include those on the perfect crystal, and the semilocal search for the defect's structures."]}}